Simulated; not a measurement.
{"title": "On Co(0001) with an adatom, one Co atom takes 4 PF₃", "sort": "ligands on a metal's adatom", "process": "A model of a step in thermal atomic layer etching. Materials and reagents are varied systematically, so this pair needn't be a known or workable etch.", "surface": "Co(0001) with an adatom. The reacting atom is the added Co. It starts with 3 Co as neighbours.", "notation": "Each energy is that of its equation's right side less the left, so it's negative where energy is released. What isn't in square brackets is a gas.", "series": [{"series": "On metals with an adatom, a metal atom takes 4 PF₃", "what_changes": "the surface", "here": "Co(0001) with an adatom"}, {"series": "On Co(0001) with an adatom, one Co atom takes one PF₃ after another", "what_changes": "their number", "here": 4}], "method": {"slab": "The slab was cut from the crystal at r²SCAN+rVV10's lattice, with 3 atomic layers, of which the lowest is held at the bulk's places. One further atom sits where the crystal would go on. For this record DFT relaxed all but the 25 held atoms of the slab's 76 (Co₇₆), in a periodic cell of 12.32 by 12.32 Å at 60° (1.31 nm²) that is 25 Å high.", "dft": "Plane-wave PAW DFT in our DFT code, with a cutoff of 570 eV (around which the plane waves fade out), a 3×3 mesh of k-points centred on Γ, Gaussian smearing of 0.1 eV and a dipole correction. Each gas is one molecule in a box, at the same cutoff. Structures were converged on r²SCAN+rVV10's own forces, to 0.03 eV/Å unless a doubt says otherwise, by our optimiser, in which a learned potential only chooses the next point. Each energy is then a single point with a search for lower electronic states, magnetic ones included. That search keeps the metal's magnetic order.", "search": "Each changed surface was searched with the potential PET-MAD-S 1.6, learned from r²SCAN without spin, with D3(BJ) added, in 144 relaxations from random starts, short hot dynamics and ligands placed anew. The lowest forms were then annealed and ranked again by a second learned potential, for further starts. Only forms in which every ligand is whole and bonded to the reacting atom, and no other metal atom has moved by over 1.6 Å, were counted. Each ligand also had to be no more than 0.3 Å further from the adatom than from the terrace. Molecules' shapes and spins were searched with the learned potential OrbMol-v2. DFT relaxed the lowest one or few of each, and its own lowest is given. A lower form may exist.", "crystal": "The bulk crystal is Co in the space group P6_3/mmc, relaxed in r²SCAN+rVV10, with a 22×22×12 mesh of k-points."}, "known_errors": ["This sort of step hasn't been checked against measurements on surfaces.", "A search with twice the effort and another seed led DFT to a form of one of the changed surfaces over 0.1 eV lower in 11 of 46 repeated cases (by up to 1.33 eV). Those repeats were made without any deeper search. On halides, slabs with 1.5 to 2.1 times the atoms changed 12 cases' energies by 0.076 eV on average (2.1% of their mean size), and by at most 0.22. VASP, on the same structures and where it found the same total moments, changed 26 cases' energies by 0.035 eV on average (1.3% of their mean size), and by at most 0.18. A finer k-mesh changed 24 cases' energies by 0.007 eV on average (0.2% of their mean size), and by at most 0.08.", "Molecules and crystals passed our check of the changes between like cases, against measured or tabulated enthalpies, which include the vibrations that these energies lack. r²SCAN+rVV10's mean errors, with their shares of the enthalpies' mean size, were 0.17 eV (5%) for 19 sublimations of halides, 0.10 eV (9%) for 13 gaseous dimers and adducts, 0.31 eV (33%) for 9 gas reactions that each exchange two to four F for Cl (half of it from InF₃ alone) and 0.33 eV (35%) for 4 reactions that form gaseous acetylacetonates. In the first two groups its values mostly lie above the enthalpies. On r²SCAN+rVV10's structures the four shares were 4, 8, 50 and 52% in HSE06-D3(BJ); 11, 10, 39 and 46% in rev-vdW-DF2; 43, 42, 41 and 53% in RPBE; 4, 5, 35 and 24% in ωB97M-V.", "Energies are electronic ones, extrapolated to no smearing, with no zero-point, thermal or entropy terms and no spin–orbit coupling. They hold for this slab and coverage, and the slab's size wasn't varied for this case.", "These are differences between minima. No barrier was calculated, nor any decomposition of the ligands, and each gas is the one written molecule, though some would condense or form larger ones."], "doubts": ["Some of these results are doubtful; see the notes after them."], "values": [{"quantity": "energy of the whole removal from this site", "definition": "[the starting surface] + 4 PF₃ → [the surface without its Co atom] + Co(PF₃)₄", "eV": {"r²SCAN+rVV10": -2.75, "rev-vdW-DF2": -2.24, "RPBE": -1.58}, "agreement": "The 2 methods with dispersion agree on the sign, and span 0.51 eV, or 19% of r²SCAN+rVV10's value. RPBE, without dispersion, has the same sign as r²SCAN+rVV10."}, {"quantity": "energy of the whole removal from the bulk crystal", "definition": "[one Co atom's share of the bulk crystal] + 4 PF₃ → Co(PF₃)₄", "eV": {"r²SCAN+rVV10": -1.9, "rev-vdW-DF2": -1.17, "RPBE": -0.73}, "agreement": "The 2 methods with dispersion agree on the sign, and span 0.73 eV, or 38% of r²SCAN+rVV10's value. RPBE, without dispersion, has the same sign as r²SCAN+rVV10."}], "notes": ["DFT gave no minimum for the Co atom with 4 PF₃ on it. As it relaxed the proposed forms, a ligand was no longer bonded to the reacting atom. So the values that need it aren't given.", "In the search for the surface with 3 PF₃ on its Co atom, the learned potential met a form 1.44 eV below its own lowest, in which a ligand broke up or bonded to another atom than a metal's, and which DFT didn't calculate. That form was passed over, so the state may be metastable."], "states": {"about": "All of these are r²SCAN+rVV10's, unless a key names another method. An atom's number is its place in the cell, and a bonded neighbour is any atom within about 1.3 times the sum of the covalent radii. Atoms' moments are Hirshfeld's. Where a molecule has no bound empty level, its LUMO is a state of its box. A d band's centre is taken from 10 eV below the Fermi level to 5 eV above. The dipole is the whole cell's, and is positive where its positive end is on top. Numbers differ from state to state. Positions are those of the reacting atom, its ligands and their bonded neighbours, or of the atoms around a vacancy, with the vacuum along +z.", "each": [{"state": "the starting surface", "formula": "Co₇₆", "bonded_neighbours_Å": {"Co76": "Co69 2.24, Co68 2.25, Co64 2.25"}, "bonds_that_tie_it_to_the_surface_Å": {"Co76": [2.24, 2.25, 2.25]}, "bader_charges_e": {"Co76": 0.11}, "moments_muB": {"cell": 134.24, "Co76": 2.3}, "work_function_eV": 4.73, "d_band_centres_from_the_fermi_level_eV": {"Co76": -2.08}, "cell's_moment_by_method_muB": {"r²SCAN+rVV10": 134.2, "rev-vdW-DF2": 128.9, "RPBE": 128.9}, "dipole_e_Å": 0.25, "positions_Å": "Co64 9.86 4.18 9.93; Co68 8.59 6.41 9.95; Co69 11.16 6.42 9.93; Co76 9.89 5.67 11.62"}, {"state": "the surface with 3 PF₃ on its Co atom", "formula": "Co₇₆P₃F₉", "other_starts_relaxed_by_dft_lie_higher_by_eV": [0.05, 0.4, 0.4], "bonded_neighbours_Å": {"Co76": "P81 2.05, P85 2.05, P77 2.06, Co69 2.40, Co64 2.42, Co65 2.48"}, "bonds_that_tie_it_to_the_surface_Å": {"Co76": [2.4, 2.42, 2.48]}, "ligands'_bonds_to_metal_atoms_Å": ["PF₃: P77–Co76 2.06", "PF₃: P81–Co76 2.05", "PF₃: P85–Co76 2.05"], "rise_from_its_starting_place_Å": 0.34, "bader_charges_e": {"Co76": -0.1, "P77": 2.39, "P81": 2.39, "P85": 2.4, "sum over the ligands": -0.33}, "moments_muB": {"cell": 131.11, "Co76": 0.5, "P77": -0.01, "P81": -0.01, "P85": -0.01}, "work_function_eV": 5.31, "d_band_centres_from_the_fermi_level_eV": {"Co76": -1.92}, "dipole_e_Å": -0.19}, {"state": "PF₃", "formula": "PF₃", "bader_charges_e": {"P1": 2.46}}, {"state": "the surface without its Co atom", "formula": "Co₇₅", "moments_muB": {"cell": 129.37}, "work_function_eV": 5.03, "dipole_e_Å": -0.01}, {"state": "Co(PF₃)₄", "formula": "CoP₄F₁₂", "other_starts_relaxed_by_dft_lie_higher_by_eV": [0.0], "bonded_neighbours_Å": {"Co1": "P14 2.07, P10 2.07, P2 2.07, P6 2.07"}, "bader_charges_e": {"Co1": 0.09, "P2": 2.43, "P6": 2.43, "P10": 2.43, "P14": 2.46}, "moments_muB": {"molecule": 1.0, "Co1": 0.81}, "homo_lumo_gap_eV": {"r²SCAN+rVV10": 1.63}, "positions_Å": "Co1 9.09 9.57 9.20; P2 8.79 10.87 7.61; F3 8.59 12.38 7.93; F4 7.55 10.67 6.67; F5 9.86 11.00 6.48; P6 7.46 9.07 10.37; F7 7.54 7.85 11.34; F8 6.10 8.71 9.71; F9 6.94 10.13 11.39; P10 10.97 9.56 10.08; F11 12.26 9.56 9.20; F12 11.39 8.38 11.02; F13 11.34 10.74 11.03; P14 9.25 7.81 8.13; F15 8.05 7.34 7.25; F16 9.51 6.47 8.89; F17 10.38 7.66 7.06"}]}, "notes_on_the_results": {"doubts": ["The relaxation of Co(PF₃)₄ ran out of steps, with a largest force of 0.06 eV/Å."]}, "run_times": ["r²SCAN+rVV10 relaxation in our DFT code, with the learned potential PET-OMat choosing the steps, 2 runs (75 to 76 atoms): 1,879 to 3,106 s each on 32 vCPUs (AMD EPYC, Intel Xeon).", "r²SCAN+rVV10 single point in our DFT code, with a search for lower electronic states, 7 runs (75 to 92 atoms): 577 to 1,497 s each on 32 vCPUs (AMD EPYC, Intel Xeon).", "rev-vdW-DF2 single point in our DFT code, with a search for lower electronic states, 3 runs (75 to 88 atoms): 205 to 352 s each on 32 vCPUs (AMD EPYC, Intel Xeon).", "RPBE single point in our DFT code, with a search for lower electronic states, 3 runs (75 to 88 atoms): 183 to 315 s each on 32 vCPUs (AMD EPYC, Intel Xeon).", "search for low forms with the learned potential PET-MAD and D3(BJ), 5 runs (75 to 92 atoms): 1,083 to 2,249 s each on 16 vCPUs (AMD EPYC).", "r²SCAN+rVV10 relaxation in our DFT code, with the learned potential PET-MAD choosing the steps, 5 runs (88 to 92 atoms): 1,285 to 3,884 s each on 32 vCPUs (AMD EPYC, Intel Xeon).", "anneals by molecular dynamics, and relaxations with a learned potential, and not DFT, 3 runs (75 to 92 atoms): 66 to 91 s each on one shared H100.", "search for a molecule's low forms with the learned potential OrbMol-v2, 2 runs (5 to 17 atoms): 12 to 103 s each on 8 vCPUs (AMD EPYC).", "r²SCAN+rVV10 relaxation of a molecule in our DFT code, with the learned potential OrbMol-v2 choosing the steps, 3 runs (4 to 17 atoms): 17 to 814 s each on 16 vCPUs (AMD EPYC).", "r²SCAN+rVV10 single point of a molecule in our DFT code, with a search for lower electronic states (4 atoms): 38 s on 8 vCPUs (AMD EPYC).", "rev-vdW-DF2 single point of a molecule in our DFT code, with a search for lower electronic states (4 atoms): 18 s on 8 vCPUs (AMD EPYC).", "RPBE single point of a molecule in our DFT code, with a search for lower electronic states (4 atoms): 12 s on 8 vCPUs (AMD EPYC).", "r²SCAN+rVV10 single point of a molecule in our DFT code, with a search for lower electronic states, 2 runs (17 atoms): 105 to 153 s each on 16 vCPUs (AMD EPYC, Intel Xeon).", "rev-vdW-DF2 single point of a molecule in our DFT code, with a search for lower electronic states (17 atoms): 40 s on 16 vCPUs (AMD EPYC).", "RPBE single point of a molecule in our DFT code, with a search for lower electronic states (17 atoms): 34 s on 16 vCPUs (AMD EPYC).", "r²SCAN+rVV10 single point of the bulk crystal in our DFT code, with a search for lower electronic states (2 atoms): 6 s on 16 vCPUs (AMD EPYC).", "rev-vdW-DF2 single point of the bulk crystal in our DFT code, with a search for lower electronic states (2 atoms): 6 s on 16 vCPUs (AMD EPYC).", "RPBE single point of the bulk crystal in our DFT code, with a search for lower electronic states (2 atoms): 4 s on 16 vCPUs (AMD EPYC)."]}